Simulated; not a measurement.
{"property": "capture of carriers at a defect's level", "host": "crystalline InGaZnO₄, with Ga and Zn ordered in rows", "formula": "InGaZnO4", "space_group": "P2/m", "defect": "Co on a site of Ga", "symbol": "Co_Ga", "level": "(+1/0)", "series": ["Capture at the levels of Co_Ga in crystalline InGaZnO₄, with Ga and Zn ordered in rows", "Capture at the (+1/0) level of Co_Ga in crystalline InGaZnO₄, with Ga and Zn ordered in rows, alone and with a neighbouring defect", "Capture at the (+1/0) level of defects on a site of Ga in crystalline InGaZnO₄, with Ga and Zn ordered in rows", "Capture at the (+1/0) level of Co on a cation's site, in several hosts"], "method": "Every value is calculated by DFT, and not measured, in our plane-wave PAW DFT code. Each is under its method's name: the screened hybrid HSE06; DD-r²SCAN, which is r²SCAN with a share of 1/ε∞ = 0.247 of unscreened exact exchange; the middle-range hybrid HISS; or plain r²SCAN, whose gap is too narrow. The cell has 168 sites, on r²SCAN's lattice, with one mean-value k-point and smooth cutoffs centred on 510 eV (HSE06 and HISS) and 540 eV (DD-r²SCAN and r²SCAN). Each charge's start came from a search of many sites, shapes and spins in r²SCAN and HSE06. HSE06 relaxed those starts. To find two states that a downhill path joins, one charge's structure is then given the other charge and relaxed. Each method relaxed both states at those spins, and followed each along the line through the minima, with closed shells kept unpolarised. Lower electronic states were searched for at both minima's structures, and not at the other points. The points take a looser SCF tolerance than the default, which moved a test's energy by under 0.2 meV. Where the carrier leaves its orbital on the defect, the difference of the two curves is extended as a straight line. Levels have Kumagai and Oba's correction (Phys. Rev. B 89, 195205), and count from that method's own band edges. The ions beyond the cell are added, as a second vibration that a point charge displaces, to the relaxation energies, Huang–Rhys factors, light, barriers and cross-sections. Cross-sections follow Alkauskas, Yan and Van de Walle (Phys. Rev. B 90, 075202), on each method's anharmonic curves. All take HSE06's electron–phonon coupling with the bands within 26 meV of the edge, uncorrected for the cell's charge, and a point charge's Sommerfeld factor at HSE06's harmonic mean mass. That analysis is by our own code. There is no spin–orbit coupling, dispersion term, vibrational entropy or narrowing of the gap by vibrations.", "lab_check": {"result": "This kind missed most of the marks that were set before it was compared with measurements. Only its levels passed. The figures are HSE06's, mostly for Si, Ge and GaN, and no gate oxide or silicon nitride was checked.", "levels": "Passed in HSE06 and DD-r²SCAN, and missed in the other two. 55 of 57 were found, and missed by 0.13 eV on average (10% of the gap), and by up to 0.67. DD-r²SCAN's missed by 0.13, HISS's by 0.18 and r²SCAN's by 0.28. Differences within a host missed by 0.14 eV, which is 90% of their mean size, though those over 0.2 eV had the right sign in 93% of pairs. The only three in oxides (Ga₂O₃ and ZnO) were all about 0.4 eV too shallow (34 to 71% of their depth). HSE06's gaps of GaN and AlN are 8% too narrow, and the other hybrids' 5 to 16% too wide. Oxides' gaps may be further off.", "relaxation_energies": "Missed. 20 were too large by 0.17 eV on average (53% of the measured mean), as an offset and not a factor, and the other hybrids' were larger still. In GaN about 0.07 eV of that comes from how the measured ones are defined. Changes within a host were good to 28%, and those over 0.1 eV had the right sign in 96% of pairs. Ten phonon energies were 37% too low, largely as they leave out the ions beyond the cell.", "light": "Missed. All 16 energies were too low, by 0.45 eV on average (17%; DD-r²SCAN's missed by 12% and HISS's by 11%) and by up to 1.3 in ZnO, though changes over 0.2 eV within a host all had the right sign. Ten widths in GaN were within 11% on average, but their order was unreliable.", "cross_sections": "Missed badly. 30 of 44 got a value. The 16 that release under three times their relaxation energy were off by a median factor of 10, and by up to 10⁵. The other 14 were off by a median factor of about 6,000, and by up to 10¹⁰ or more, nearly all too low, as were all 7 at attractive centres.", "barriers": "Missed. The cross-sections' own had a value for only 11, which missed by 0.02 eV on average, or as much as their size. Of the 16 classical barriers on the curves, 8 were under 0.1 eV, and the rest were 0.12 to 2.3 eV. So a high barrier or a small cross-section here doesn't show that the real capture is slow."}, "known_error": "A random sample, of 69 levels of 25 defects, was repeated in HSE06 in a cell about twice as large, at one k-point. In gaps over 2 eV the levels moved by 0.3% of the gap on average, the relaxation energies by 1.5% of their mean and the barriers by 5% of theirs. In narrower gaps those were 1.3%, 7% and 27%, the last mostly in a few cases. Cross-sections typically moved under twofold, but at worst by over 10⁵ (in Ge). By the later, fuller set of those repeats, about one in nine distances between the minima, and one in seven Huang–Rhys factors, moved by 10% or more. Searching 26 crossings in all coordinates changed their barriers by about 20% of their mean, and lowered 5 by over 0.1 eV. In a small cell, VASP's HSE06 repeated 172 sums of the two relaxation energies to 0.3% of their mean in the wider gaps, and to 0.5% in the narrower. In one more it ended in another electronic state, and was 55% higher. A barrier that rests on an extended curve is rough. Searching 47 defects again, with three times the random moves, found a state that was over 0.1 eV lower at 5 of their 154 stable charges (3%), all in oxides.", "definitions": "Q is the mass-weighted distance along the straight line from the higher charge's minimum (x = 0) to the lower's (x = 1). A charge's relaxation energy is its energy at the other's structure above its own minimum. Its phonon energy is from the cell's curvature along Q about that minimum, and its Huang–Rhys factor counts the phonons in its relaxation. A barrier on the curves is the least classical energy at which the two states meet, with the carrier at its band's edge. Tunnelling or a crossing off the line can make a real activation energy far lower, and a repulsive centre's field adds to it. Marcus's is (released − λ)²/4λ, for the mean relaxation energy λ, where the two are within twofold. A capture is inverted if it releases more than the final charge's relaxation energy. Light's energies are vertical ones, between the level and that band's edge. They're given where they lie in the gap and both charges keep the carrier on the defect, and don't show that it glows. A width is at half height, for a Gaussian. It takes one vibration along the line for all those in the cell, and so is narrower than they would give wherever soft and stiff ones both take part. A cross-section is for direct capture by many phonons alone, into one final structure, and is the coefficient over √(3kT/m), with the density-of-states mass. It leaves out capture through excited or hydrogen-like states, other vibrations, Auger capture and light, so a real one can be far larger. The carrier is taken to be in its band, though many oxides trap holes by themselves. A host's atom between the sites, with an empty site beside it, has sometimes just swung aside by about 1 Å, with its bonds whole. A small v is a vacancy.", "notes_with_values_in_HSE06_unless_they_name_another_method": ["Some of these results are doubtful; see the notes after them."], "band_gap_eV": {"HSE06": 3.02, "DD-r²SCAN": 4.08, "HISS": 4.04, "r²SCAN": 1.79}, "level_above_valence_band_eV": {"HSE06": 0.44, "DD-r²SCAN": 0.64, "HISS": 0.54, "r²SCAN": 0.25}, "distance_between_the_minima_u½Å": {"HSE06": 1.85, "DD-r²SCAN": 1.86, "HISS": 1.95, "r²SCAN": 1.74}, "longest_move_of_an_atom_Å": {"HSE06": 0.18, "DD-r²SCAN": 0.17, "HISS": 0.19, "r²SCAN": 0.17}, "part_of_each_relaxation_energy_from_ions_beyond_the_cell_eV": 0.26, "states": [{"charge": 1, "net_spin_μB": 3, "structure_in_HSE06": "One Co lies on a 5-fold site of Ga, with 5 O at 1.84 to 1.96 Å.", "relaxation_is_a_rough_one_from_an_extended_curve_in": "HSE06, DD-r²SCAN and r²SCAN", "relaxation_energy_eV": {"HSE06": 0.82, "DD-r²SCAN": 0.77, "HISS": 0.88, "r²SCAN": 0.68}, "phonon_energy_meV": {"HSE06": 41, "DD-r²SCAN": 38, "HISS": 41, "r²SCAN": 39}, "Huang_Rhys_factor": {"HSE06": 17.0, "DD-r²SCAN": 17.0, "HISS": 19.0, "r²SCAN": 15.0}}, {"charge": 0, "net_spin_μB": 4, "structure_in_HSE06": "One Co lies on a 5-fold site of Ga, with 5 O at 1.87 to 2.15 Å.", "relaxation_energy_eV": {"HSE06": 1.02, "DD-r²SCAN": 1.0, "HISS": 1.15, "r²SCAN": 0.85}, "phonon_energy_meV": {"HSE06": 42, "DD-r²SCAN": 41, "HISS": 43, "r²SCAN": 38}, "Huang_Rhys_factor": {"HSE06": 22.0, "DD-r²SCAN": 22.0, "HISS": 25.0, "r²SCAN": 19.0}}], "electron_capture": {"reaction": "Co_Ga(+1) + e⁻ → Co_Ga(0)", "centre": "attractive", "energy_released_eV": {"HSE06": 2.58, "DD-r²SCAN": 3.44, "HISS": 3.5, "r²SCAN": 1.54}, "Marcus's_barrier_eV": {"HSE06": 0.75, "DD-r²SCAN": 1.84, "HISS": 1.52, "r²SCAN": 0.2}, "emitted_light_eV": {"HSE06": 1.56, "DD-r²SCAN": 2.44, "HISS": 2.35, "r²SCAN": 0.69}, "its_width_at_0_K_eV": {"HSE06": 0.56, "DD-r²SCAN": 0.55, "HISS": 0.6, "r²SCAN": 0.5}, "doubts_on_the_cross_section": "An attractive centre often captures much faster through its hydrogen-like states.", "direct_multiphonon_cross_section_at_300_K_cm²": {"HSE06": 2.2e-21, "DD-r²SCAN": "under 1e-24", "HISS": "under 1e-24", "r²SCAN": 4.1e-18}, "in_HSE06": {"coupling_eV_per_u½Å": 0.0061, "coupling_taken_at": "Co_Ga(+1)", "Sommerfeld_factor_at_300_K": 6.9, "coefficient_at_300_K_cm³_per_s": 5e-14, "cross_section_cm²": {"150 K": 4.5e-22, "450 K": 1.2e-20}, "its_activation_energy_near_300_K_eV": 0.1}}, "hole_capture": {"reaction": "Co_Ga(0) + h⁺ → Co_Ga(+1)", "centre": "neutral", "energy_released_eV": {"HSE06": 0.44, "DD-r²SCAN": 0.64, "HISS": 0.54, "r²SCAN": 0.25}, "barrier_rests_on_an_extended_curve_in": "HSE06 and DD-r²SCAN", "barrier_on_the_curves_eV": {"HSE06": 0.05, "DD-r²SCAN": 0.01, "HISS": 0.04, "r²SCAN": 0.08}, "Marcus's_barrier_eV": {"HSE06": 0.06, "DD-r²SCAN": 0.02, "HISS": 0.06, "r²SCAN": 0.09}, "absorbed_light_that_frees_the_carrier_eV": {"HSE06": 1.46, "DD-r²SCAN": 1.64, "HISS": 1.69, "r²SCAN": 1.1}, "doubts_on_the_cross_section": "The coupling along the line is very weak, as it is where symmetry forbids it, so other vibrations, or a band just past the edge, may carry the capture.", "direct_multiphonon_cross_section_at_300_K_cm²": {"HSE06": 1.5e-17, "DD-r²SCAN": 8.3e-17, "HISS": 2.3e-17, "r²SCAN": 4.7e-18}, "its_range_among_the_hybrids_in_decades": 0.7, "in_HSE06": {"coupling_eV_per_u½Å": 0.0027, "coupling_taken_at": "Co_Ga(+1)", "Sommerfeld_factor_at_300_K": 1.0, "coefficient_at_300_K_cm³_per_s": 1.2e-10, "cross_section_cm²": {"150 K": 1.5e-17, "450 K": 1.5e-17}, "its_activation_energy_near_300_K_eV": 0.0}}, "agreement_between_methods": {"the_level_lies": {"in the gap's lower half": "HSE06, DD-r²SCAN, HISS and r²SCAN"}, "the_lower_barrier_on_the_curves_is": {"the hole's": "HSE06, DD-r²SCAN and HISS", "neither, within 0.05 eV or both too high": "r²SCAN"}, "the_electron's_capture_is": {"inverted": "HSE06, DD-r²SCAN, HISS and r²SCAN"}, "the_hole's_capture_is": {"not inverted": "HSE06, DD-r²SCAN, HISS and r²SCAN"}, "range_of_λ_among_the_hybrids_as_percent_of_its_mean": 14}, "atoms_in_HSE06": {"orbital_that_takes_the_carrier": "By Löwdin's projections at x = 0.5 and one k-point, which can make like atoms differ, it has 23% on Co1 (mostly d), 23% on O2 (mostly p), 18% on O5 (mostly p), 8% on O4 (mostly p), 5% on O3 (mostly p) and 5% on O1 (mostly p), and 2% on the half of the atoms that is furthest from the defect.", "bonds_and_near_distances_that_change_most_Å_from_+1_to_0": ["O5–Co1 1.957 → 2.152", "O2–Co1 1.839 → 1.982", "In2–O2 2.318 → 2.196", "O2–In1 2.311 → 2.195", "In3–O2 2.311 → 2.218", "O5–Zn1 2.035 → 1.971"], "columns": "atom | place at x = 0, in Å from the defect's middle | move to x = 1, in Å | moments at x = 0 and 1, in μB | Bader charges likewise", "nearest_atoms": ["Co1 | 0.00 0.00 0.00 | -0.02 -0.01 0.03 | 2.50 3.15 | 1.78 1.75", "O1 | 0.07 -1.83 -0.11 | 0.01 -0.04 -0.02 | 0.19 0.18 | -1.21 -1.28", "O3 | -1.55 0.98 -0.12 | -0.03 0.03 -0.01 | 0.18 0.18 | -1.21 -1.28", "O4 | 1.59 0.93 -0.23 | 0.03 0.01 -0.05 | 0.13 0.15 | -1.20 -1.29", "O5 | 0.03 0.02 -1.96 | 0.00 0.00 -0.17 | -0.06 0.07 | -1.20 -1.32", "Zn1 | -1.69 0.95 -2.51 | 0.02 0.00 0.00 | 0.00 0.00 | 1.36 1.35", "In1 | -1.65 0.97 3.10 | 0.02 -0.01 0.02 | 0.00 0.00 | 1.98 1.98", "In2 | 0.01 -1.92 3.10 | 0.00 0.03 0.01 | 0.00 0.00 | 1.98 1.98", "In3 | 1.72 0.99 3.10 | -0.04 -0.02 0.02 | 0.00 0.00 | 1.98 1.97", "O6 | 0.01 1.88 4.07 | 0.00 0.04 0.06 | -0.01 0.00 | -1.30 -1.31"]}, "curves_in_HSE06": {"columns": "x | Q in u½Å | the cell's energy in eV above its own minimum, of Co_Ga(+1) | of Co_Ga(0). Brackets mark a point that the curve leaves out, as one charge's electrons are changing their state there or before it, and a dash one that wasn't obtained.", "points": ["-1.66 | -3.06 | 2.644 | (5.755)", "-1.28 | -2.36 | 1.435 | 4.565", "-0.88 | -1.63 | 0.631 | 2.971", "-0.47 | -0.87 | 0.166 | 1.734", "0.00 | 0.00 | 0.000 | 0.762", "0.25 | 0.46 | 0.040 | 0.419", "0.50 | 0.92 | 0.152 | 0.182", "0.75 | 1.38 | 0.321 | 0.045", "1.00 | 1.85 | (0.519) | 0.000", "1.44 | 2.66 | (0.690) | 0.132", "1.94 | 3.59 | – | 0.589", "2.47 | 4.55 | – | 1.391", "3.02 | 5.58 | – | 2.591"]}, "host_crystal": {"primitive_cell_Å": ["6.6346 0.0248 0.0275", "-1.6479 2.8543 0.0000", "1.6985 0.9806 8.6074"], "supercell_matrix": [[-2, -3, 1], [0, 3, -1], [-1, -3, -1]], "nearest_image_Å": 13.2, "means_over_directions_in_r²SCAN": {"optical_permittivity": 4.05, "static_permittivity": 11.9, "mean_longitudinal_optical_phonon_meV": 70}, "masses_of_one_band_and_valley_in_HSE06": {"electron": {"density_of_states": 0.25, "harmonic_mean": 0.25}, "hole": {"density_of_states": 2.1, "harmonic_mean": 1.7}}}, "notes_on_the_results": {"notes_with_values_in_HSE06_unless_they_name_another_method": ["In the search for starts Co_Ga(+1) had another spin within 0.1 eV, so its spin is undecided.", "At the other charge's structure Co_Ga(0) has a lower electronic state than the one whose values are given: by 0.13 eV in HISS (net spin 2 μB) and 0.11 eV in r²SCAN (net spin 2 μB)."]}, "run_times": ["HSE06 relaxation and search for lower electronic states in our DFT code, 3 runs (168 atoms): 56 to 69 s each on one H200.", "HSE06 in our DFT code: both charges' relaxations, the points of both curves, and the searches for lower electronic states (168 atoms): 389 s on one H200.", "HSE06 relaxation of the perfect supercell, and band edges in the primitive cell, in our DFT code (168 atoms): 20 s on one H200.", "HSE06 electron–phonon couplings with the band edges in our DFT code (168 atoms): 237 s on one H200.", "DD-r²SCAN in our DFT code: both charges' relaxations, the points of both curves, and the searches for lower electronic states (168 atoms): 795 s on one H200.", "DD-r²SCAN relaxation of the perfect supercell, and band edges in the primitive cell, in our DFT code (168 atoms): 27 s on one H200.", "HISS in our DFT code: both charges' relaxations, the points of both curves, and the searches for lower electronic states (168 atoms): 471 s on one H200.", "HISS relaxation of the perfect supercell, and band edges in the primitive cell, in our DFT code (168 atoms): 41 s on one H200.", "r²SCAN in our DFT code: both charges' relaxations, the points of both curves, and the searches for lower electronic states (168 atoms): 1,961 s on 32 vCPUs (AMD EPYC).", "r²SCAN relaxation of the perfect supercell, and band edges in the primitive cell, in our DFT code (168 atoms): 18 s on 32 vCPUs (AMD EPYC)."]}